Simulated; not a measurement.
{"formula": "Ba3Cu", "space_group": "Cmcm", "property": "relaxed structure and formation energy", "method": {"name": "r²SCAN+rVV10", "program": "dft", "known_error": "On crystals of molecules or chains in our tests, it missed measured formation enthalpies by 0.07 eV per atom and volumes by 3% on average. Its competing phases and elements may have used any of our builds. Put on one zero, their energies agreed within 0.13 meV per atom in nine of ten, but about one magnetic run in fifty ended in another state."}, "notes": ["A learned potential took the relaxation's first steps, and DFT finished it. No distortion of lower symmetry was looked for, except any that an order of spins or orbitals brings, so the crystal may be unstable against one.", "In our tests the cohesive energies of 22 transition metals missed by 0.4 eV per atom on average, and a compound carries its elements' errors in proportion.", "The states at the Fermi level are averaged over about 0.1 eV.", "A label such as Ba1 counts that element's sites, in the structure's order."], "caution": "Some of these results are doubtful; see the notes after them.", "structure": {"cell": {"a": 11.497, "b": 14.983, "c": 4.424}, "sites": [["Ba", "4c", 0, 0.1217, 0.25], ["Ba", "8g", 0.1746, 0.3699, 0.25], ["Cu", "4c", 0, 0.7249, 0.25]], "relaxed_in": "r²SCAN+rVV10", "before_relaxation": {"source": "a calculated one from the Alexandria database", "space_group": "Cmcm", "cell": {"a": 11.638, "b": 15.087, "c": 4.468}, "sites": [["Ba", "4c", 0, 0.1222, 0.25], ["Ba", "8g", 0.1783, 0.3684, 0.25], ["Cu", "4c", 0, 0.722, 0.25]]}}, "values": {"formation_energy_eV_per_atom": null, "cohesive_energy_eV_per_atom": 2.64, "band_gap_eV": 0.0, "states_at_fermi_level_per_eV_per_atom": 0.57, "unenhanced_sommerfeld_coefficient_mJ_per_K2_per_mol_of_atoms": 1.34, "density_g_per_cm3": 4.14, "volume_Å3_per_atom": 47.63, "magnetic_order": "antiferromagnetic", "kind_of_order_is_decided_in_this_method": true, "net_moment_μB_per_formula_unit": 0.0, "dimensions_of_bonding": 1, "is_polar": false, "nearest_neighbours_Å": {"Ba–Cu": 3.19}, "neighbours": {"Ba1": "2 Cu at 3.19 Å (88° apart)", "Ba2": "2 Cu at 3.31 Å (84° apart) and 1 Ba at 4.01 Å", "Cu": "6 Ba (2 at 3.19 and 4 at 3.31 Å) [trigonal prism]"}, "energy_above_hull_meV_per_atom": null}, "notes_on_the_results": {"notes": ["The energy above the hull has no value, since the competing phases weren't searched for spins that no one atom holds, which could lower them too. Nor were the elements, so the formation energy, which such spins could change by much of its size, has no value either. Another structure of this formula, one from Alexandria in space group Cmcm too but with its atoms arranged differently, lies 23 meV per atom below the crystal's state without spin.", "The strongest bonds, judged by their lengths, form chains, and the shortest contact between those is Ba–Ba at 4.27 Å.", "The spin density's absolute value adds up to 1.58 μB per formula unit, and the moments within atomic spheres, without their signs, to 0.07. Before it's relaxed, this state lies 13.1 meV per atom below the one without spin. DFT often gives a metal weak moments that the real one lacks, so this one's may not be real.", "The Ba–Ba contact of 4.27 Å isn't counted as a bond, but is at most 5% longer than the bonds in Ba metal, so the crystal's bonding may well be three-dimensional after all."]}, "run_times": {"relaxation_and_ground_state": ["The learned potential PET-MAD, first guess at the structure, which DFT may not use (8 atoms): 9 s on 4 vCPUs (AMD EPYC).", "r²SCAN+rVV10 single point, 8 runs (8 atoms): from 15 s (96 k-points, light settings) to 77 s (90 k-points, spin-polarised, light settings) on 4 vCPUs (Intel Xeon), summing to 5.2 min.", "r²SCAN+rVV10 single point, 3 runs (spin-polarised, light settings): from 32 s (8 atoms, 90 k-points) to 2.2 min (16 atoms, 48 k-points) on 16 vCPUs (Intel Xeon), summing to 4.2 min.", "r²SCAN+rVV10 relaxation, 2 runs (8 atoms): 27 s (288 k-points, 3 steps) and 1.8 min (120 k-points, spin-polarised, 6 steps) on 16 vCPUs (Intel Xeon).", "r²SCAN+rVV10 single point, 17 runs: from 31 s (8 atoms, 64 k-points, light settings) to 14 min (16 atoms, 32 k-points, spin-polarised, light settings) on 4 vCPUs (Intel Xeon), summing to 47 min.", "r²SCAN+rVV10 relaxation (8 atoms, 120 k-points, spin-polarised, 5 steps): 3.1 min on 4 vCPUs (Intel Xeon).", "r²SCAN+rVV10 relaxation (8 atoms, 288 k-points, spin-polarised, 4 steps): 4.8 min on 16 vCPUs (Intel Xeon).", "r²SCAN+rVV10 single point with band energies (8 atoms, 288 k-points, bands at 118 k-points, spin-polarised): 4.9 min on 4 vCPUs (Intel Xeon).", "Together these used 7.0 vCPU-hours."]}}